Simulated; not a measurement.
{"formula": "Zr2RhAl3", "space_group": "P6_3/mmc", "property": "plasma frequency and Fermi velocity", "method": {"name": "r²SCAN", "program": "The DFT code and BoltzTraP2 26.3.1", "known_error": "In our tests on 28 metals, its plasma frequencies missed the measured ones by 13% in the median and were mostly too high, most of all in the magnets Fe and FeSn, at 1.7 and 2.6 times the measured."}, "notes": ["BoltzTraP2 interpolated the bands from 1368 irreducible k-points. The sums over the Fermi surface are at 300 K, without spin–orbit coupling. The plasma frequency is Drude's, unscreened. All electrons are taken to have one mean free path λ, which isn't calculated. Correlations that make electrons heavier are left out.", "These are the figures of the magnetic order that is given, and can change much with that order.", "The remaining notes are on the crystal's structure and ground state.", "r²SCAN can give a metal moments that are too large, or that the real one lacks, and can choose the wrong order."], "values": {"plasma_frequency_eV": 3.04, "rms_fermi_velocity_1e5_m_per_s": 3.08, "resistivity_times_mean_free_path_1e-16_ohm_m2": 18.0, "lowest_plasma_frequency_eV": 2.51, "highest_plasma_frequency_eV": 3.9, "resistivity_times_mean_free_path_along_best_axis_1e-16_ohm_m2": 11.6, "resistivity_times_mean_free_path_along_worst_axis_1e-16_ohm_m2": 24.9, "spin_polarisation_of_current_percent": 9}, "structure": {"cell": {"a": 5.326, "c": 8.359}, "sites": [["Zr", "4f", "1/3", "2/3", 0.0637], ["Rh", "2a", 0, 0, 0], ["Al", "6h", 0.833, 0.666, 0.25]], "relaxed_in": "r²SCAN", "starting_structure": "a calculated one from the Alexandria database"}, "ground_state": {"method": "r²SCAN", "program": "dft", "energy_above_hull_meV_per_atom": 0, "magnetic_order": "ferromagnetic"}, "notes_on_the_results": {"notes": ["The plasma frequency is 2.51 eV in the ab plane and 3.90 along c, with a root mean square of 3.04.", "The resistivity times λ is 24.9 × 10⁻¹⁶ Ω m² in the ab plane and 11.6 along c, with a harmonic mean of 18.0.", "The mean plasma frequency is 2.24 eV for the majority spin and 2.06 eV for the minority spin, which add in squares. In these sums the two spins have 0.34 and 0.30 states per eV and atom, with root-mean-square velocities of 3.13 and 3.02 × 10⁵ m/s. With one relaxation time, the current's spin polarisation is 9%, in favour of the majority spin."]}, "run_times": {"this_property": ["r²SCAN single point with band energies, 10 runs (12 atoms, 600 k-points, spin-polarised): from 14 s (bands at 48 k-points) to 35 s (bands at 684 k-points) on 16 vCPUs (AMD EPYC), summing to 4.3 min.", "BoltzTraP2, band interpolation and Boltzmann transport, 5 runs (12 atoms, 13 bands): from 6 s (100 irreducible k-points) to 26 s (1,368 irreducible k-points) on 4 vCPUs (AMD EPYC), summing to 55 s.", "Together these used 73 vCPU-minutes."]}}